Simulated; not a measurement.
{"formula": "K3Al2H9", "space_group": "P6_3/mmc", "property": "Bader charges", "method": {"name": "r²SCAN, with Bader's analysis of the density", "program": "our DFT code", "known_error": "In our tests on over 100 crystals, our DFT code's and VASP's mean charges of an element differed by 0.01 e in the median, and by about 0.3 e at most, in perchlorates, where our DFT code's match a calculation with all the electrons."}, "notes": ["A Bader charge is not an oxidation state: in a salt it's usually smaller, and in an alloy it also counts how the atoms share the space.", "Our own script averages the atoms' charges, and gives any maximum of the density on a bond between two like atoms of a non-metal or metalloid to those atoms.", "The remaining notes are on the crystal's structure and ground state.", "The gap in r²SCAN is typically 20 to 30% too narrow, by our tests."], "structure": {"cell": {"a": 5.676, "c": 14.085}, "sites": [["K", "2b", 0, 0, 0.25], ["K", "4f", "1/3", "2/3", 0.0782], ["Al", "4f", "1/3", "2/3", 0.6586], ["H", "6h", 0.5316, 0.0632, 0.25], ["H", "12k", 0.1844, 0.3688, 0.601]], "relaxed_in": "r²SCAN", "starting_structure": "a calculated one from the Alexandria database"}, "values": {"mean_charges_e": {"K": 0.83, "Al": 2.35, "H": -0.8}, "mean_basin_volumes_Å3": {"K": 21.1, "Al": 4.5, "H": 13.7}}, "ground_state": {"method": "r²SCAN", "program": "our DFT code", "energy_above_hull_meV_per_atom": 0, "magnetic_order": "none"}, "run_times": {"this_property": ["Our DFT code, r²SCAN single point with Bader charges (28 atoms, 147 k-points): 27 s on 4 vCPUs (Intel Xeon)."]}}